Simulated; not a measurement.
{"material": "Pm-3m Ti₃AlN(100) on Fm-3m ScS(100)", "family": "joints between two conductors", "design": {"substrate": "ScS", "film": "Ti3AlN", "fit": 1}, "method": "One abrupt interface between two stoichiometric slabs in vacuum, at 0 K, with the film strained to the substrate. Indices are on the axes of each space group's standard setting. Each crystal was relaxed beforehand in r²SCAN+rVV10 in VASP. The learned potential PET-MAD ranked its faces and endings, and with D3 chose the arrangement, and but for magnetic metals and some other magnets set the film's thinning and inner displacements and each slab's far face, which DFT holds as they are. r²SCAN+rVV10 in our DFT code (PAW, 480 eV, dipole correction) relaxed up to 6 Å on each side of the interface, and the same atoms of each slab alone, for up to three pairs of endings. The values are those of the pair with the highest work of separation less the cost of its two cuts, which is the potential's less what the bare slabs gain in DFT.", "check_against_measurements": {"summary": "The works were compared with published values for 30 pairs. The 6 pairs of solid elements, whose values rest on estimated surface energies, were 0.27 J/m² off (root mean square), but the 24 of a metal on a carbide, nitride or boride, mostly measured as liquid drops and then raised by 28% (the median by which the solid metals' calculated surface energies exceed their liquids' measured surface tensions), were 1.3 J/m² too high on average, and their differences hardly beat predicting none (1.15 against 1.26 J/m²). The work functions of 41 faces, nearly all of elements, were 0.31 eV off, and 0.11 eV too low on average. Works between other compounds, and the distance, are unchecked. About a fifth of the library was added after this comparison: most of its magnets, ordered alloys and semimetals, every crystal of over 24 atoms, and those with Pr, Nd or a noble gas.", "properties": {"work of separation": {"bar": "missed, with an error in a change of 1.18 J/m², against a bar of 0.45 and 1.44 for predicting no change", "least_change_taken_as_resolved": "1.45 J/m²"}, "contact potential": {"bar": "missed, with an error in a change of 0.41 eV, against a bar of 0.30 and 0.82 for predicting no change", "least_change_taken_as_resolved": "0.45 eV"}}}, "warnings": ["Nothing tests how far the two crystals would react in time, or whether this interface could be grown. Other faces, endings or oxygen contents can give very different values."], "substrate": {"formula": "ScS", "space_group": "Fm-3m", "lattice_lengths_A": [5.205, 5.205, 5.205], "face": "(100)", "cells_in_the_ending": 1, "outer_planes_before_relaxing": "ScS, ScS at 2.6 Å", "on_the_relaxed_bare_face": "each element's outermost atom lies at a depth of 0.0 Å for S and 0.3 Å for Sc", "bare_work_function_eV": 2.7}, "film": {"formula": "Ti3AlN", "space_group": "Pm-3m", "lattice_lengths_A": [4.11, 4.11, 4.11], "face": "(100)", "cells_in_the_ending": 1, "outer_planes_before_relaxing": "Ti₂N, TiAl at 2.1 Å", "on_the_relaxed_bare_face": "each element's outermost atom lies at a depth of 0.0 Å for N, 0.3 Å for Ti and 2.2 Å for Al", "note": "The lattice lengths are the unstrained crystal's, and the bare levels the strained film's.", "bare_work_function_eV": 3.79}, "fit": "4 cells of Ti₃AlN(100) on 5 of ScS(100), with [001] along [01-3], in 67.7 Å² and 110 atoms; the film is strained by +0.1% and +0.1% in the plane and +0.1% along its normal", "values": {"work_of_separation_J_per_m2": 1.52, "shortest_distance_across_A": 2.29, "contact_potential_eV": 1.09}, "standard_errors": {"work_of_separation_J_per_m2": 0.02, "contact_potential_eV": 0.16, "shortest_distance_across_A": 0.07}, "definitions": {"work_of_separation_J_per_m2": "The energy to part the interface into two relaxed slabs, with the film still strained.", "shortest_distance_across_A": "The shortest distance between an atom of the substrate and one of the film.", "contact_potential_eV": "The film's work function less the substrate's, on the bare faces that join.", "standard_errors": "Rough allowances for tied endings, a field in a slab, charge in r²SCAN's bands or a semimetal's gap on the k-mesh. They aren't statistical, and leave out the method's own error."}, "search": ["the learned potential PET-MAD, with D3's dispersion, relaxed 32 placings of 2 pairs of endings, and has a work of separation of 1.87 J/m² for this one", "ScS ends, before relaxing and in one cell of its face, in ScS, ScS at 2.6 Å", "Ti₃AlN ends, before relaxing and in one cell of its face, in Ti₂N, TiAl at 2.1 Å"], "other_endings": ["in the same DFT with Ti₃AlN ending in TiAl, Ti₂N at 2.1 Å, which ranks 0.01 J/m² behind: contact potential +1.41 eV and work of separation 1.49 J/m², with a bare work function of 4.11 eV for Ti₃AlN and Al–S nearest across (its joined cell's furthest atom, of Al, moved 0.43 Å)", "another pair of endings ties with the first, in this ranking or in the potential's alone, so its values could have come first"], "bonding": "shortest distance across 2.29 Å (N–Sc, the film's atom first); contacts within 1.17 times their covalent radii and 0.7 Å of both atoms' shortest: N–Sc 5.9 per nm² at 2.29–2.31 Å, Ti–S 5.9 per nm² at 2.48–2.49 Å, Ti–Sc 4.4 per nm² at 2.99 Å", "structure": {"cell_A": [[3.68, 7.361, 0.0], [-7.361, 3.68, 0.0], [0.0, 0.0, 38.4]], "symbols": "Sc S Sc S Sc S Sc S Sc S Sc S Sc S Sc S Sc S Sc S Sc S Sc S Sc S Sc S Sc S Sc S Sc S Sc S Sc S Sc S Sc S Sc S Sc S Sc S Sc S Ti Al Ti Ti N Ti Al Ti Ti N Ti Al Ti Ti N Ti Al Ti Ti N Ti Al Ti Ti N Ti Al Ti Ti N Ti Al Ti Ti N Ti Al Ti Ti N Ti Al Ti Ti N Ti Al Ti Ti N Ti Al Ti Ti N Ti Al Ti Ti N", "substrate_atoms": 50, "positions_from_the_learned_potential_A": [[-3.68, 3.68, 7.96], [-1.84, 5.52, 7.66], [-1.84, 5.52, 10.34], [-3.68, 3.68, 10.43], [-3.68, 3.68, 12.97], [-1.84, 5.52, 12.97], [-1.84, 5.52, 15.87], [-3.67, 3.73, 15.6], [-3.87, 3.98, 18.33], [-1.84, 5.52, 18.7], [-3.68, 7.36, 7.96], [-1.84, 9.2, 7.66], [-1.84, 9.2, 10.34], [-3.68, 7.36, 10.43], [-3.68, 7.36, 12.97], [-1.84, 9.2, 12.97], [-1.81, 9.24, 15.54], [-3.63, 7.36, 15.6], [-3.39, 7.55, 18.33], [-1.67, 9.34, 18.05], [-3.68, 11.04, 7.96], [-5.52, 5.52, 7.66], [-5.52, 5.52, 10.34], [-3.68, 11.04, 10.43], [0.0, 0.0, 12.97], [-5.52, 5.52, 12.97], [-5.55, 5.55, 15.54], [-0.0, 0.01, 15.49], [0.0, 0.01, 18.0], [-5.65, 5.71, 18.04], [-0.0, 3.68, 7.96], [1.84, 5.52, 7.66], [1.84, 5.52, 10.34], [-0.0, 3.68, 10.43], [0.0, 3.68, 12.97], [1.84, 5.52, 12.97], [1.87, 5.5, 15.53], [-0.05, 3.7, 15.6], [-0.3, 3.5, 18.33], [1.98, 5.35, 18.04], [-0.0, 7.36, 7.96], [-1.84, 1.84, 7.66], [-1.84, 1.84, 10.34], [-0.0, 7.36, 10.43], [0.0, 7.36, 12.97], [-1.84, 1.84, 12.97], [-1.86, 1.82, 15.54], [-0.01, 7.32, 15.6], [0.19, 7.06, 18.34], [-2.03, 1.71, 18.05], [0.91, 6.45, 30.74], [-1.85, 5.53, 30.67], [-0.93, 7.37, 28.72], [-0.01, 4.61, 28.72], [0.91, 6.44, 28.74], [0.92, 6.45, 26.69], [-1.85, 5.53, 26.67], [-0.9, 7.41, 24.59], [0.02, 4.59, 24.59], [0.92, 6.44, 24.63], [1.1, 6.58, 22.59], [-1.85, 5.53, 22.77], [-1.11, 7.4, 20.96], [-0.04, 4.8, 20.93], [0.77, 6.67, 20.49], [-0.93, 2.77, 30.74], [-3.69, 1.85, 30.67], [-2.77, 3.69, 28.72], [-1.85, 0.92, 28.72], [-0.93, 2.76, 28.74], [-0.92, 2.77, 26.69], [-3.69, 1.85, 26.67], [-2.8, 3.64, 24.59], [1.87, 8.26, 24.73], [-0.94, 2.76, 24.63], [-0.78, 2.58, 22.6], [-3.69, 1.85, 22.63], [-2.6, 3.67, 20.96], [-1.83, 1.11, 20.42], [-0.72, 2.9, 20.5], [-2.77, 8.29, 30.74], [1.83, 3.69, 30.67], [2.75, 5.53, 28.72], [-3.69, 6.45, 28.72], [-2.77, 8.28, 28.74], [-2.76, 8.29, 26.69], [1.83, 3.69, 26.67], [2.76, 5.54, 24.73], [-3.72, 6.47, 24.59], [-2.76, 8.29, 24.63], [-2.92, 8.48, 22.6], [1.83, 3.69, 22.61], [2.55, 5.51, 20.42], [-3.67, 6.26, 20.94], [-2.98, 8.16, 20.49], [-4.61, 4.61, 30.74], [-0.01, 0.01, 30.67], [0.91, 1.85, 28.72], [-5.53, 2.77, 28.72], [-4.61, 4.6, 28.74], [-4.6, 4.61, 26.69], [-0.01, 0.01, 26.67], [0.9, 1.83, 24.73], [-5.56, 2.79, 24.73], [-4.61, 4.62, 24.63], [-4.8, 4.47, 22.6], [-0.01, 0.01, 22.46], [-6.25, 5.54, 20.42], [-1.87, 9.96, 20.43], [-4.48, 4.4, 20.49]], "relaxed_positions_A": [[-3.68, 3.68, 7.96], [-1.84, 5.52, 7.66], [-1.84, 5.52, 10.34], [-3.68, 3.68, 10.43], [-3.68, 3.68, 12.97], [-1.84, 5.52, 12.97], [-1.84, 5.52, 15.64], [-3.68, 3.71, 15.61], [-3.84, 3.95, 18.41], [-1.84, 5.53, 18.27], [-3.68, 7.36, 7.96], [-1.84, 9.2, 7.66], [-1.84, 9.2, 10.34], [-3.68, 7.36, 10.43], [-3.68, 7.36, 12.97], [-1.84, 9.2, 12.97], [-1.82, 9.23, 15.57], [-3.66, 7.36, 15.6], [-3.43, 7.52, 18.4], [-1.69, 9.32, 18.08], [-3.68, 11.04, 7.96], [-5.52, 5.52, 7.66], [-5.52, 5.52, 10.34], [-3.68, 11.04, 10.43], [0.0, 0.0, 12.97], [-5.52, 5.52, 12.97], [-5.54, 5.55, 15.57], [-0.0, 0.0, 15.52], [-0.0, 0.01, 18.04], [-5.64, 5.68, 18.08], [-0.0, 3.68, 7.96], [1.84, 5.52, 7.66], [1.84, 5.52, 10.34], [-0.0, 3.68, 10.43], [0.0, 3.68, 12.97], [1.84, 5.52, 12.97], [1.86, 5.5, 15.57], [-0.03, 3.68, 15.6], [-0.26, 3.53, 18.4], [1.95, 5.38, 18.08], [-0.0, 7.36, 7.96], [-1.84, 1.84, 7.66], [-1.84, 1.84, 10.34], [-0.0, 7.36, 10.43], [0.0, 7.36, 12.97], [-1.84, 1.84, 12.97], [-1.86, 1.82, 15.57], [-0.0, 7.34, 15.61], [0.15, 7.11, 18.41], [-1.99, 1.73, 18.08], [0.91, 6.45, 30.87], [-1.85, 5.53, 30.8], [-0.93, 7.37, 28.85], [-0.01, 4.61, 28.85], [0.91, 6.44, 28.86], [0.91, 6.45, 26.81], [-1.85, 5.53, 26.79], [-0.9, 7.44, 24.67], [0.03, 4.6, 24.68], [0.91, 6.46, 24.74], [1.14, 6.57, 22.71], [-1.85, 5.53, 22.88], [-1.06, 7.4, 21.13], [0.0, 4.74, 21.13], [0.74, 6.65, 20.58], [-0.93, 2.77, 30.87], [-3.69, 1.85, 30.8], [-2.77, 3.69, 28.85], [-1.85, 0.92, 28.85], [-0.93, 2.76, 28.86], [-0.93, 2.77, 26.81], [-3.69, 1.85, 26.79], [-2.79, 3.62, 24.67], [1.9, 8.26, 24.87], [-0.92, 2.77, 24.74], [-0.79, 2.55, 22.72], [-3.69, 1.85, 22.76], [-2.64, 3.65, 21.14], [-1.8, 1.1, 20.49], [-0.73, 2.94, 20.58], [-2.77, 8.29, 30.87], [1.83, 3.69, 30.8], [2.75, 5.53, 28.85], [-3.69, 6.45, 28.85], [-2.77, 8.28, 28.86], [-2.77, 8.29, 26.81], [1.83, 3.69, 26.79], [2.76, 5.55, 24.88], [-3.72, 6.46, 24.68], [-2.77, 8.28, 24.75], [-2.91, 8.51, 22.72], [1.83, 3.69, 22.75], [2.56, 5.53, 20.48], [-3.7, 6.31, 21.13], [-2.96, 8.11, 20.58], [-4.61, 4.61, 30.87], [-0.01, 0.01, 30.8], [0.91, 1.85, 28.85], [-5.53, 2.76, 28.85], [-4.61, 4.6, 28.86], [-4.61, 4.61, 26.81], [-0.01, 0.01, 26.79], [0.91, 1.82, 24.88], [-5.6, 2.8, 24.87], [-4.61, 4.6, 24.74], [-4.83, 4.48, 22.71], [-0.01, 0.01, 22.51], [-6.25, 5.52, 20.48], [-1.9, 9.96, 20.49], [-4.43, 4.4, 20.58]], "largest_force_eV_per_A": 0.035}, "run_times": ["structure search with the learned potential PET-MAD and D3 (110 atoms): 184 s on 16 vCPUs (AMD EPYC).", "r²SCAN+rVV10 relaxation of a slab in our DFT code, 5 runs (50 to 110 atoms): 24 to 346 s each on 16 vCPUs (Intel Xeon).", "r²SCAN+rVV10 single point of a slab in our DFT code, 5 runs (50 to 110 atoms): 19 to 292 s each on 16 vCPUs (Intel Xeon)."]}